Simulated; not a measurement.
{"formula": "Ni9RuGa2", "space_group": "P4/mmm", "property": "magnetocrystalline anisotropy and orbital moments", "method": {"name": "r²SCAN with spin–orbit coupling, in the projected form, by second variation, summed by tetrahedra, without the spins' canting", "program": "dft", "known_error": "On 20 ferromagnetic metals in our tests, given their measured structures and orders, it had the measured easy direction for 16 and the anisotropy constant within a factor of two for 10, but another order can reverse its sign. r²SCAN has no unique form for spins that can tilt. On 60 random magnets with small cells, in the DFT code but with smearing, older PAW data and coarser k-meshes, the spin–orbit part in its multicollinear form, which we trust less, differed from the projected form's by a median of 21%, and had the other sign for 6."}, "notes": ["The anisotropy field is 2K/M, the magnetic hardness is √(K/μ₀M²), and the bound on the energy product is for a coercivity as large as that field.", "The anisotropy is for 0 K, and includes the dipolar energy. We haven't tested the orbital moments against measurements.", "An element's sites are numbered as they come in the structure.", "The remaining notes are on the crystal's structure and ground state.", "r²SCAN can give a metal moments that are too large, or that the real one lacks, and can choose the wrong order."], "caution": "The crystal's structure or ground state is in some doubt; see the notes after the results.", "structure": {"cell": {"a": 3.567, "c": 10.606}, "sites": [["Ni", "1a", 0, 0, 0], ["Ni", "2e", 0, 0.5, 0.5], ["Ni", "2g", 0, 0, 0.3342], ["Ni", "4i", 0, 0.5, 0.1683], ["Ru", "1c", 0.5, 0.5, 0], ["Ga", "2h", 0.5, 0.5, 0.3363]], "relaxed_in": "r²SCAN", "starting_structure": "a calculated one, made by putting other elements into a structure from the Materials Project or the Crystallography Open Database and relaxing it with the learned potential PET-OMat"}, "values": {"anisotropy_constant_MJ_per_m3": 0.28, "anisotropy_energy_meV_per_magnetic_atom": 0.04, "easy_axis": "c", "direction_is_clear_of_the_k_point_error": true, "anisotropy_field_T": 1.3, "magnetic_hardness_parameter": 1.11, "bound_on_the_energy_product_kJ_per_m3": 57, "spin_magnetisation_T": 0.54, "orbital_moments_μB": {"spins along c": {"Ni1": 0.053, "Ni2": 0.019, "Ni3": 0.02, "Ni4": 0.039, "Ru": 0.057}, "spins along a": {"Ni1": 0.046, "Ni2": 0.016, "Ni3": 0.029, "Ni4": 0.038, "Ru": 0.053}}}, "ground_state": {"method": "r²SCAN", "program": "dft", "energy_above_hull_meV_per_atom": 31, "magnetic_order": "ferromagnetic"}, "notes_on_the_results": {"notes": ["Spin–orbit coupling is added to the collinear state by second variation. In r²SCAN the spin moments within atomic spheres are Ni1 0.80, Ni2 0.34, Ni3 0.47, Ni4 0.69, Ru 1.61 μB. The magnetic atoms are taken to be those of Ni1, Ni4 and Ru.", "The easy axis is c. Spins at right angles to it, along a, cost 0.0399 meV per magnetic atom more, so K = 0.284 MJ/m³, to within about 0.031 from the k-points and how they are summed.", "In meV per magnetic atom, the energy along a less that along c is made of +0.051 from spin–orbit coupling in second variation with smearing, −0.006 from removing the smearing and −0.006 from the dipolar fields between the atoms (without a sample's shape). Half the change in each element's spin–orbit energy is Ni −0.077, Ru +0.129, Ga +0.000. That splits what two elements cause together equally between them, and would add up to the first part if second order were exact.", "Orbital moments are means over a site's atoms, projected on orthogonalised (Löwdin) atomic orbitals, in second variation, and positive where parallel to the atom's spin.", "The dipolar part is summed over the spin density of the run without spin–orbit coupling. It leaves out each atom's field on itself, taking an atom to be all the points that lie nearest to it.", "In its projected form, r²SCAN sees the spin density only along the direction that is being tested, so a tilt of the spins away from that direction has no exchange field. Symmetry lets the spins cant when they lie along some of these directions. The projected form leaves out the energy of that canting, which can exceed the whole anisotropy, and reverse its sign.", "The finest k-mesh has 2,304 points. The directions' energies are summed on it by tetrahedra, which have no smearing but converge more slowly with the k-mesh. The density, the spin and orbital moments and the elements' shares have a Gaussian smearing of 0.1 eV. The PAW data and the cutoff, of 528 eV, are the defaults of the DFT code.", "The remaining notes are on the crystal's structure and ground state.", "The ground state leaves out spin–orbit coupling, which is strong on Ru, and can change or remove the moments, and with them the order and any gap."]}, "run_times": {"this_property": ["r²SCAN single point (12 atoms, 288 k-points, spin-polarised): 37 s on 4 vCPUs (Intel Xeon).", "NumPy and SciPy, dipolar sum over the spin density: 8 s on 4 vCPUs (Intel Xeon).", "r²SCAN single point with force-theorem magnetic anisotropy, continued from the converged state (12 atoms, 288 k-points, 2,304-point k-mesh for the non-self-consistent bands, spin-polarised): 5.5 min on 4 vCPUs (Intel Xeon).", "Together these used 25 vCPU-minutes."]}}